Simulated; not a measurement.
{"material": "amorphous Ge₄₉Se₃₉S₁₂", "family": "selector and phase-change alloys", "design": {"base": "Ge", "second": "S", "second_percent": 12, "third": "Se", "third_percent": 39, "fourth": null, "fourth_percent": 0}, "nominal_atomic_percent": {"Ge": 49.0, "S": 12.0, "Se": 39.0}, "method": "A learned potential (a NEP) cooled 6 melts of about 100 atoms (starting temperature 1200 K) at 0.7 K/ps, under 0.3 GPa, and another, PET-MAD, annealed them. r²SCAN+rVV10 then relaxed each glass's atoms and volume at 0 K. The melts were cooled under a load, which was chosen to bring six trial glasses near their measured densities. So fast a quench leaves more disorder than a real glass has, and the composition may really crystallise or unmix. VASP then calculated the cells in r²SCAN+rVV10 at one k-point, without spin. A cell counts as relaxed if no force is over 0.15 eV/Å. A learned potential proposes how the ions follow a strain or a field, and directions in which it slides are pinned. That can leave one cell's modulus a fifth too high. The moduli are Voigt's averages, an upper bound. Neighbours are counted within 0.4 Å of the sum of their covalent radii but not across four-membered rings, and their means are over the atoms. The mean bond length averages each kind of bond's median. The formation energy is from the elements' crystals and molecules, whose runs had their own cutoff and k-meshes, with no correction. The electrons' responses are plain r²SCAN's. The spectrum is of independent electrons on a finer mesh, with the empty bands raised by HSE06's shift. Tauc's line is fitted where α is 100,000 to 400,000 per cm. The index is at 1550 nm, from that spectrum alone. The index leaves out the defects' absorption, below the Tauc gap or under 0.25 eV in r²SCAN. From that cut up to the foot of the range of Tauc's fit, or to 0.2 eV above the cut if that is higher, ε₂ is capped by a curve of Tauc's form, (1 − cut/E)², which is scaled to meet the spectrum there, so that ε₂ falls to zero with no step. That shape is a choice. The index's standard error holds the cut and the cap still. A nearly gapless cell's index can be a fifth from the others'.", "check_against_measurements": {"summary": "Against measurements on chalcogenide films and glasses, this method's mean error, and its root-mean-square error in a change, were: density 3% low and 4% (32 cases, and 1 with no value); Young's modulus 14% low and 20% (32 cases); index 7% high and 11% (18 cases); dielectric constant κ 4% high and 24% (8 cases, and 2 with no value); Tauc gap 22% low and 29% (27 cases). Over amorphous materials of all sorts, they were 1% high and 2% for 50 bond lengths, and 1% high and 13% for 53 coordination numbers. Between like materials the Tauc gap did no better than predicting no change. There were too few cases to judge dielectric constant κ. No formation energy or thermal conductivity was compared. The check didn't have the cap on the spectrum, so the errors with that are untested.", "properties": {"density": {"bar": "met", "least_change_taken_as_resolved": "10%"}, "Young's modulus": {"bar": "missed, with an error in a change of 20%, against a bar of 13% and 44% for predicting no change", "least_change_taken_as_resolved": "22%"}, "refractive index": {"bar": "missed, with an error in a change of 11%, against a bar of 3.5% and 22% for predicting no change", "least_change_taken_as_resolved": "13%"}, "mean bond length": {"bar": "missed, with an error in a change of 2.7% among films, against a bar of 2% and 22% for predicting no change", "least_change_taken_as_resolved": "4%"}, "mean coordination number": {"bar": "missed, with an error in a change of 13% (15% among films), against a bar of 10% and 69% for predicting no change", "least_change_taken_as_resolved": "17%"}}, "failed": {"Tauc gap, between like materials": "an error in a change of 29%, against a bar of 9% and 24% for predicting no change"}}, "density_g_per_cm3": {"mean": 4.492, "standard_error": 0.029, "cells": 6}, "youngs_modulus_gpa": null, "refractive_index": {"mean": 3.271, "standard_error": 0.039, "cells": 4}, "static_dielectric_constant": {"mean": 18.418, "standard_error": 0.726, "cells": 3}, "tauc_gap_ev": {"mean": 0.924, "standard_error": 0.049, "cells": 4}, "mean_coordination": {"mean": 2.947, "standard_error": 0.007, "cells": 6}, "mean_bond_length_angstrom": {"mean": 2.448, "standard_error": 0.005, "cells": 6}, "formation_energy_ev_per_atom": {"mean": -0.137, "standard_error": 0.001, "cells": 6}, "reuss_lower_bound_on_youngs_modulus_gpa": null, "neighbours": {"Ge": {"Ge": {"number": 1.095, "median_distance_angstrom": 2.533}, "S": {"number": 0.565, "median_distance_angstrom": 2.317}, "Se": {"number": 1.895, "median_distance_angstrom": 2.463}}, "S": {"Ge": {"number": 2.306, "median_distance_angstrom": 2.317}}, "Se": {"Ge": {"number": 2.38, "median_distance_angstrom": 2.463}}}, "spectrum": {"note": "Near and below the gap it includes the defect states that so fast a quench leaves. There one cell's transition can dominate, and so coarse a mesh can exaggerate it. Points that those lowest transitions dominate are left out.", "photon_energy_ev": [0.9, 1.4, 1.9, 2.4, 2.9, 3.4, 3.9], "epsilon_2": [2.411, 3.135, 4.848, 6.604, 8.105, 9.674, 10.699]}, "each_cells_hse06_gap_between_levels_at_gamma_ev": [0.712, 0.623, 0.955, 1.121], "hse06_shift_of_the_spectrum_ev": 0.374, "each_cells_refractive_index": [3.191, 3.367, 3.23, 3.294], "notes_on_the_results": {"why_null": "Values of youngs_modulus_gpa and reuss_lower_bound_on_youngs_modulus_gpa that aren't known to be sound are left out.", "remarks": ["Cell 2 gave no response to a field. Its ε∞ was very uneven or far too large, as a level in the gap can make it, and is left out.", "HSE06's highest filled and lowest empty levels at Γ may be a defect's.", "HSE06's shift is how much further apart it puts the six levels on each side of the gap, on average, than r²SCAN does.", "Tauc's line is fitted to the cells' mean r²SCAN spectrum of independent electrons, raised by HSE06's shift, where α is 100,000 to 400,000 cm⁻¹.", "The cells that have a spectrum have a mean density of 4.516 g/cm³.", "The index depends on the place and the shape of its cut. With a linear ramp from 0.2 eV below the cut to 0.2 eV above it, in place of the cap, it would be 3.482."]}, "run_times": ["melt and quench on a learned NEP in LAMMPS, and an anneal on PET-MAD-S 1.6, 6 runs (100 atoms): 925 to 1,633 s each on 4 vCPUs (AMD EPYC).", "r²SCAN+rVV10 relaxation in VASP, 6 runs (100 atoms): 623 to 1,367 s each on 16 vCPUs (AMD EPYC, Intel Xeon).", "r²SCAN response to a field in VASP, 4 runs (100 atoms): 2,146 to 3,378 s each on 16 vCPUs (AMD EPYC).", "r²SCAN+rVV10 force constants in VASP, 4 runs (100 atoms): 416 to 755 s each on 16 vCPUs (AMD EPYC, Intel Xeon).", "r²SCAN+rVV10 elastic constants in VASP, 6 runs (100 atoms): 882 to 4,423 s each on 16 vCPUs (AMD EPYC).", "HSE06 levels in VASP, 4 runs (100 atoms): 154 to 251 s each on 16 vCPUs (AMD EPYC).", "r²SCAN optical spectrum in VASP, 4 runs (100 atoms): 363 to 701 s each on 16 vCPUs (AMD EPYC, Intel Xeon)."]}